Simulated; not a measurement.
{"material": "amorphous As₃₉Te₃₄S₂₇", "family": "infrared chalcogenide glasses", "design": {"base": "As", "second": "S", "second_percent": 27, "third": "Te", "third_percent": 34, "fourth": null, "fourth_percent": 0}, "nominal_atomic_percent": {"As": 39.0, "S": 27.0, "Te": 34.0}, "method": "One cell of this glass, which learned potentials quenched from the melt and DFT then relaxed. One cell's values scatter about the glass's. The melts were cooled under a load, which was chosen to bring six trial glasses near their measured densities. So fast a quench leaves more disorder than a real glass has, and the composition may really crystallise or unmix. VASP then calculated the cells in r²SCAN+rVV10 at one k-point, without spin. A cell counts as relaxed if no force is over 0.15 eV/Å. A learned potential proposes how the ions follow a strain or a field, and directions in which it slides are pinned. That can leave one cell's modulus a fifth too high. The moduli are Voigt's averages, an upper bound. Neighbours are counted within 0.4 Å of the sum of their covalent radii but not across four-membered rings, and their means are over the atoms. The mean bond length averages each kind of bond's median. The formation energy is from the elements' crystals and molecules, whose runs had their own cutoff and k-meshes, with no correction. The electrons' responses are plain r²SCAN's. The spectrum is of independent electrons on a finer mesh, with the empty bands raised by HSE06's shift. Tauc's line is fitted where α is 100,000 to 400,000 per cm. The index is at 1550 nm, from that spectrum alone. The index leaves out the defects' absorption, below the Tauc gap or under 0.25 eV in r²SCAN. A nearly gapless cell's index can be a fifth from the others'.", "check_against_measurements": {"summary": "Against measurements on chalcogenide films and glasses, this method's mean error, and its root-mean-square error in a change, were: density 3% low and 4% (32 cases, and 1 with no value); Young's modulus 14% low and 20% (32 cases); index 7% high and 11% (18 cases); dielectric constant κ 4% high and 24% (8 cases, and 2 with no value); Tauc gap 22% low and 29% (27 cases). Over amorphous materials of all sorts, they were 1% high and 2% for 50 bond lengths, and 1% high and 13% for 53 coordination numbers. Between like materials the Tauc gap did no better than predicting no change. There were too few cases to judge dielectric constant κ. No formation energy or thermal conductivity was compared.", "properties": {"density": {"bar": "met", "least_change_taken_as_resolved": "10%"}, "Young's modulus": {"bar": "missed, with an error in a change of 20%, against a bar of 13% and 44% for predicting no change", "least_change_taken_as_resolved": "22%"}, "refractive index": {"bar": "missed, with an error in a change of 11%, against a bar of 3.5% and 22% for predicting no change", "least_change_taken_as_resolved": "13%"}, "mean bond length": {"bar": "missed, with an error in a change of 2.7% among films, against a bar of 2% and 22% for predicting no change", "least_change_taken_as_resolved": "4%"}, "mean coordination number": {"bar": "missed, with an error in a change of 13% (15% among films), against a bar of 10% and 69% for predicting no change", "least_change_taken_as_resolved": "17%"}}, "failed": {"Tauc gap, between like materials": "an error in a change of 29%, against a bar of 9% and 24% for predicting no change"}}, "atoms_in_the_cell": {"As": 40, "S": 28, "Te": 35}, "density_g_per_cm3": 4.358, "youngs_modulus_gpa": 14.878, "mean_coordination": 2.447, "mean_bond_length_angstrom": 2.495, "formation_energy_ev_per_atom": 0.039, "refractive_index": 3.473, "tauc_gap_ev": 1.146, "bulk_modulus_gpa": 12.489, "shear_modulus_gpa": 5.716, "hse06_gap_between_levels_at_gamma_ev": 1.36, "failures": ["It gave no response to a field. The electrons didn't reach self-consistency."], "structure_from_the_learned_potential": {"cubic_cell_side_angstrom": 14.461, "positions_angstrom": {"As": [[7.62, 13.034, 5.299], [1.395, 6.955, 12.753], [3.766, 10.024, 5.316], [9.672, 12.992, 11.621], [4.883, 10.3, 0.201], [13.562, 2.471, 5.42], [3.257, 9.419, 1.857], [5.041, 7.887, 13.965], [9.608, 1.082, 6.268], [4.179, 12.372, 4.468], [9.734, 11.271, 1.539], [13.697, 12.575, 9.212], [13.264, 3.319, 3.086], [1.233, 3.83, 2.9], [9.501, 4.94, 1.535], [9.607, 7.785, 8.709], [8.929, 1.604, 2.289], [3.89, 11.608, 8.279], [10.662, 12.028, 7.034], [1.197, 13.396, 6.383], [0.468, 6.007, 10.572], [8.337, 5.94, 9.79], [5.612, 1.794, 1.613], [10.377, 10.626, 11.825], [0.775, 6.554, 0.973], [6.9, 12.644, 9.861], [11.511, 6.051, 2.51], [3.615, 7.766, 11.944], [11.567, 11.265, 9.204], [5.973, 4.029, 4.244], [6.688, 1.735, 6.289], [12.236, 11.591, 1.208], [12.874, 0.213, 4.479], [6.574, 7.784, 9.718], [12.881, 9.18, 8.9], [12.667, 8.861, 13.332], [10.739, 13.742, 13.741], [5.393, 5.775, 7.093], [1.508, 13.647, 0.29], [0.716, 14.243, 11.454]], "S": [[5.082, 11.331, 10.206], [4.978, 5.991, 4.875], [11.48, 7.744, 9.966], [6.095, 7.92, 7.477], [2.013, 10.593, 8.965], [4.633, 8.951, 3.562], [3.741, 7.131, 1.135], [10.569, 0.164, 4.492], [6.115, 14.007, 6.712], [7.164, 1.023, 3.526], [0.385, 8.944, 12.525], [9.089, 13.312, 0.746], [4.7, 3.748, 2.365], [9.553, 3.591, 3.329], [12.504, 11.021, 12.488], [2.289, 5.251, 9.569], [13.563, 13.754, 7.252], [13.03, 14.175, 10.636], [1.454, 4.423, 0.72], [3.387, 12.06, 2.431], [4.736, 2.69, 5.667], [7.527, 12.383, 12.017], [8.258, 9.322, 9.778], [7.558, 2.588, 0.697], [0.075, 0.444, 13.498], [6.302, 11.859, 3.893], [3.239, 10.933, 13.276], [13.051, 9.467, 1.062]], "Te": [[12.674, 5.923, 0.177], [5.536, 0.541, 10.218], [9.313, 2.321, 11.167], [3.884, 2.103, 13.834], [14.069, 3.657, 11.681], [12.162, 3.382, 9.281], [7.893, 4.83, 6.909], [13.988, 5.36, 7.622], [8.519, 7.724, 4.316], [8.282, 10.939, 6.814], [1.171, 9.808, 4.942], [2.385, 8.147, 9.037], [2.75, 14.023, 8.494], [9.227, 9.614, 14.046], [10.776, 1.904, 13.49], [11.732, 6.34, 6.28], [6.64, 5.163, 13.269], [1.67, 7.148, 6.501], [6.948, 2.77, 8.744], [3.677, 13.456, 13.248], [10.826, 8.536, 3.043], [13.008, 0.925, 1.948], [4.507, 5.324, 11.37], [0.429, 6.254, 3.686], [7.457, 6.51, 2.064], [6.81, 1.538, 12.431], [1.563, 2.108, 10.463], [0.793, 12.054, 3.203], [12.282, 9.029, 6.336], [10.132, 14.208, 8.449], [10.961, 3.285, 6.644], [12.444, 11.648, 3.798], [2.459, 1.197, 1.693], [1.565, 1.207, 5.112], [8.765, 6.628, 12.366]]}}, "structure_relaxed_by_dft": {"cubic_cell_side_angstrom": 14.714, "positions_angstrom": {"As": [[7.859, 13.313, 5.508], [1.567, 7.396, 13.244], [3.996, 10.436, 5.324], [9.615, 13.006, 11.758], [4.868, 10.938, 0.858], [13.8, 2.666, 5.0], [3.486, 9.215, 2.026], [5.396, 8.167, 14.02], [10.137, 1.651, 6.64], [4.544, 12.716, 4.317], [9.995, 11.491, 1.535], [13.793, 12.728, 9.373], [13.743, 3.191, 2.582], [1.454, 3.582, 2.722], [9.716, 5.167, 1.428], [9.569, 7.996, 8.67], [9.221, 1.723, 2.043], [3.848, 11.923, 8.387], [11.209, 12.502, 6.855], [0.937, 13.932, 6.555], [0.64, 5.901, 11.45], [8.347, 6.149, 9.883], [5.978, 1.783, 1.751], [10.267, 10.586, 12.08], [0.651, 6.681, 1.476], [6.765, 12.982, 10.233], [11.707, 6.176, 2.59], [3.733, 7.952, 12.107], [11.655, 11.483, 9.07], [6.117, 3.845, 4.454], [6.825, 1.372, 6.599], [12.501, 11.723, 1.04], [13.033, 0.295, 4.551], [6.548, 7.973, 9.627], [12.917, 9.328, 8.823], [12.987, 8.967, 13.356], [10.831, 13.819, 13.8], [5.538, 5.726, 7.197], [1.36, 13.887, 0.115], [0.304, 14.661, 11.526]], "S": [[4.917, 11.658, 10.402], [4.91, 5.704, 5.021], [11.421, 8.043, 9.959], [6.203, 7.888, 7.331], [1.946, 10.918, 9.033], [4.902, 9.063, 3.783], [4.263, 7.316, 1.033], [10.772, 0.701, 4.695], [6.156, 13.91, 6.964], [7.468, 1.245, 3.461], [0.422, 9.238, 12.539], [9.28, 13.472, 0.678], [4.89, 3.623, 2.536], [10.096, 3.609, 3.017], [12.477, 11.023, 12.523], [2.373, 5.509, 10.032], [13.74, 14.348, 7.763], [12.935, 14.038, 10.999], [1.855, 4.857, 0.844], [3.821, 12.544, 2.187], [4.963, 2.268, 5.717], [7.454, 12.642, 12.36], [8.135, 9.567, 9.599], [7.719, 2.788, 0.645], [14.63, 0.511, 13.659], [6.675, 12.107, 3.955], [3.27, 11.041, 13.971], [13.166, 9.557, 0.887]], "Te": [[13.033, 5.995, 0.349], [5.337, 0.594, 10.548], [9.124, 2.029, 11.208], [3.917, 2.32, 13.97], [0.773, 3.65, 12.846], [11.925, 2.817, 10.317], [7.98, 4.63, 7.062], [14.351, 5.872, 7.959], [9.089, 7.487, 4.64], [9.075, 11.107, 6.204], [1.408, 10.204, 4.946], [2.474, 8.543, 9.111], [2.722, 14.382, 8.481], [9.369, 9.734, 14.407], [10.731, 1.724, 13.508], [11.947, 6.236, 6.558], [6.74, 5.884, 13.664], [1.682, 7.301, 6.726], [6.863, 2.687, 8.921], [3.336, 13.34, 13.166], [10.996, 8.658, 3.008], [13.255, 0.605, 1.977], [4.394, 5.483, 11.497], [0.254, 5.774, 3.93], [7.721, 6.532, 2.443], [6.533, 1.646, 12.826], [0.172, 2.476, 10.422], [0.857, 12.314, 3.13], [12.322, 9.005, 6.265], [10.082, 14.354, 8.36], [12.261, 3.075, 7.531], [12.873, 11.85, 3.646], [2.581, 1.135, 1.438], [1.426, 1.745, 5.823], [8.941, 6.918, 12.389]]}}, "run_times": ["melt and quench on a learned NEP in LAMMPS, and an anneal on PET-MAD-S 1.6, 6 runs (97 to 103 atoms): 1,058 to 1,475 s each on 4 vCPUs (AMD EPYC).", "r²SCAN+rVV10 relaxation in VASP, 6 runs (97 to 103 atoms): 877 to 2,778 s each on 16 vCPUs (AMD EPYC).", "r²SCAN response to a field in VASP, 2 runs (97 atoms): 3,555 to 9,078 s each on 16 vCPUs (AMD EPYC).", "r²SCAN+rVV10 force constants in VASP (97 atoms): 652 s on 16 vCPUs (AMD EPYC).", "r²SCAN+rVV10 elastic constants in VASP, 6 runs (97 to 103 atoms): 697 to 2,012 s each on 16 vCPUs (AMD EPYC, Intel Xeon).", "HSE06 levels in VASP, 4 runs (97 to 103 atoms): 262 to 375 s each on 16 vCPUs (AMD EPYC, Intel Xeon).", "r²SCAN optical spectrum in VASP, 4 runs (97 to 103 atoms): 617 to 1,467 s each on 16 vCPUs (AMD EPYC).", "r²SCAN response to a field in VASP, with no result, 2 runs: 89 to 8,103 s each on 16 vCPUs (AMD EPYC, Intel Xeon)."]}